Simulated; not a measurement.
{"formula": "ReBrCl3", "space_group": "C2/m", "property": "band gap", "method": {"name": "HSE06, without phonons or spin–orbit coupling", "program": "dft", "known_error": "In our one test on a magnet of a 4d or 5d metal HSE06's gap was about 2 eV wider than the measured one, and in 44 magnetic insulators of 3d metals it missed by 0.7 eV on average."}, "notes": ["Whether the gap is direct is judged in the zone of the magnetic cell, which is twice as large as the crystal's primitive cell and folds its bands.", "Spin–orbit coupling, which is left out, may change this gap.", "The remaining notes are on the crystal's structure and ground state.", "The crystal's structure is within 0.1 Å of space group Immm.", "The magnetic orders were compared without spin–orbit coupling, which is strong on Re, and can change which is lowest.", "r²SCAN+rVV10 can choose the wrong magnetic order, or give one to a crystal that really has none."], "values": {"band_gap_eV": 2.25, "gap_type": "indirect", "least_direct_gap_eV": 2.39, "band_gap_with_spin_orbit_eV": null}, "structure": {"cell": {"a": 12.011, "b": 6.563, "c": 7.945, "beta": 130.86}, "sites": [["Re", "4g", 0, 0.203, 0], ["Br", "4i", 0.3111, 0, 0.8162], ["Cl", "4i", 0.2121, 0, 0.2067], ["Cl", "8j", 0.0035, 0.2352, 0.2915]], "relaxed_in": "r²SCAN+rVV10", "starting_structure": "a calculated one, made by putting other elements into a structure from the Materials Project or the Crystallography Open Database and relaxing it with the learned potential PET-OMat"}, "ground_state": {"method": "r²SCAN+rVV10", "program": "dft", "energy_above_hull_meV_per_atom": 4, "band_gap_eV": 1.26, "band_gap_with_spin_orbit_eV": 1.1, "magnetic_order": "antiferromagnetic"}, "notes_on_the_results": {"notes": ["HSE06 with spin–orbit coupling isn't set up here for magnets. The change that the coupling makes in r²SCAN+rVV10 would leave a gap of 2.08 eV, but what it does to this partly filled shell there needn't hold in HSE06."]}, "run_times": {"this_property": ["HSE06 single point with band energies (20 atoms, 24 k-points, bands at 4 k-points, spin-polarised): 39 s on 16 vCPUs (AMD EPYC)."]}}